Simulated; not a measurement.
{"formula": "C8H4BrN2OTl", "space_group": "P2_1/c", "property": "electric field gradients and quadrupole couplings", "method": {"name": "r²SCAN+rVV10", "program": "dft", "known_error": "In our tests on 74 crystals, 83 quadrupole couplings of various elements lay typically 10% from the measured ones, and within 25% four times in five, though small ones can be far off."}, "notes": ["The gradients are for atoms at rest. Vzz is the tensor's principal value of largest size. A coupling is the size of eQVzz/h, for the isotope's tabulated quadrupole moment Q (Stone, IAEA, INDC(NDS)-0833, 2021). A site's number counts its element's sites in the structure's order.", "Spin–orbit coupling is left out, which can move the gradients at and beside Tl. In our tests it moved some heavy elements' by next to nothing, and Bi's in Bi₂Se₃ by over half.", "We haven't compared a gradient at Tl with measurement, so the known error doesn't cover it.", "Our tests had no ²H, and no ¹⁴N in a molecule. Where water or a CH₃, NH₃ or NH₄ group turns, a measured coupling is an average, and can be far smaller.", "The remaining notes are on the crystal's structure and ground state.", "The gap in r²SCAN+rVV10 is typically 20 to 30% too narrow, by our tests."], "structure": {"cell": {"a": 13.035, "b": 3.978, "c": 20.988, "beta": 126.64}, "sites": [["Tl", "4e", 0.1558, 0.2038, 0.1061], ["C", "4e", 0.149, 0.0195, 0.8176], ["C", "4e", 0.1638, 0.1951, 0.4286], ["C", "4e", 0.2052, 0.5941, 0.2826], ["C", "4e", 0.2208, 0.1942, 0.8898], ["C", "4e", 0.2326, 0.5231, 0.9957], ["C", "4e", 0.3345, 0.967, 0.8203], ["C", "4e", 0.3504, 0.2529, 0.9259], ["C", "4e", 0.4079, 0.1402, 0.8916], ["O", "4e", 0.0133, 0.2167, 0.4488], ["N", "4e", 0.0532, 0.1878, 0.9067], ["N", "4e", 0.2823, 0.7003, 0.0504], ["H", "4e", 0.0488, 0.531, 0.2895], ["H", "4e", 0.1484, 0.7334, 0.2273], ["H", "4e", 0.4074, 0.1154, 0.4823], ["H", "4e", 0.5083, 0.1846, 0.9196], ["Br", "4e", 0.4147, 0.6962, 0.2749]], "relaxed_in": "r²SCAN+rVV10", "starting_structure": "a measured one from the Crystallography Open Database"}, "values": {"sites": {"Tl": {"Vzz_1e21_V_per_m2": 11.3, "asymmetry": 0.66}, "C1": {"Vzz_1e21_V_per_m2": 2.7, "asymmetry": 0.09}, "C2": {"Vzz_1e21_V_per_m2": 1.64, "asymmetry": 0.6}, "C3": {"Vzz_1e21_V_per_m2": 2.68, "asymmetry": 0.21}, "C4": {"Vzz_1e21_V_per_m2": 2.3, "asymmetry": 0.69}, "C5": {"Vzz_1e21_V_per_m2": -3.8, "asymmetry": 0.12}, "C6": {"Vzz_1e21_V_per_m2": -3.4, "asymmetry": 0.64}, "C7": {"Vzz_1e21_V_per_m2": 2.6, "asymmetry": 0.13}, "C8": {"Vzz_1e21_V_per_m2": 2.74, "asymmetry": 0.22}, "O": {"Vzz_1e21_V_per_m2": 19.9, "asymmetry": 0.73, "isotope": "17O", "quadrupole_coupling_size_MHz": 12.3, "highest_NQR_line_MHz": 3.41}, "N1": {"Vzz_1e21_V_per_m2": -11.1, "asymmetry": 0.09, "isotope": "14N", "quadrupole_coupling_size_MHz": 5.47, "highest_NQR_line_MHz": 4.22}, "N2": {"Vzz_1e21_V_per_m2": -7.98, "asymmetry": 0.15, "isotope": "14N", "quadrupole_coupling_size_MHz": 3.95, "highest_NQR_line_MHz": 3.11}, "H1": {"Vzz_1e21_V_per_m2": 2.86, "asymmetry": 0.05, "isotope": "2H", "quadrupole_coupling_size_MHz": 0.198, "highest_NQR_line_MHz": 0.151}, "H2": {"Vzz_1e21_V_per_m2": 2.8, "asymmetry": 0.07, "isotope": "2H", "quadrupole_coupling_size_MHz": 0.194, "highest_NQR_line_MHz": 0.149}, "H3": {"Vzz_1e21_V_per_m2": 2.87, "asymmetry": 0.09, "isotope": "2H", "quadrupole_coupling_size_MHz": 0.198, "highest_NQR_line_MHz": 0.153}, "H4": {"Vzz_1e21_V_per_m2": 2.81, "asymmetry": 0.07, "isotope": "2H", "quadrupole_coupling_size_MHz": 0.194, "highest_NQR_line_MHz": 0.149}, "Br": {"Vzz_1e21_V_per_m2": 72.7, "asymmetry": 0.08, "Vzz_axis": "towards a neighbouring C", "isotope": "79Br", "quadrupole_coupling_size_MHz": 542, "highest_NQR_line_MHz": 271}}}, "ground_state": {"method": "r²SCAN+rVV10", "program": "dft", "energy_above_hull_meV_per_atom": 451, "magnetic_order": "none"}, "notes_on_the_results": {"notes": ["Among the atoms of Br, Vzz lies along 2 different directions.", "By Löwdin's projections, Br's p orbital along the axis of Vzz holds 1.20 electrons, and the two across it 1.91 each on average. These counts move charge from anions to cations, so they compare only between sites with like neighbours, and to about 0.03 electron. In our tests such counts followed large changes of a gradient, but not always those of about 10%."]}, "run_times": {"this_property": ["r²SCAN+rVV10 single point with electric field gradients (68 atoms, 48 k-points): 34 s on 16 vCPUs (AMD EPYC).", "r²SCAN+rVV10 single point (68 atoms, 48 k-points): 46 s on 16 vCPUs (AMD EPYC).", "Together these used 21 vCPU-minutes."]}}